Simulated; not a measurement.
{"formula": "Sr2RhCu3Ga4", "space_group": "P-4m2", "property": "electric field gradients and quadrupole couplings", "method": {"name": "r²SCAN", "program": "dft", "known_error": "In our tests on 74 crystals, 83 quadrupole couplings of various elements lay typically 10% from the measured ones, and within 25% four times in five, though small ones can be far off."}, "notes": ["The gradients are for atoms at rest. Vzz is the tensor's principal value of largest size. A coupling is the size of eQVzz/h, for the isotope's tabulated quadrupole moment Q (Stone, IAEA, INDC(NDS)-0833, 2021). A site's number counts its element's sites in the structure's order."], "caution": "Some of these results are doubtful; see the notes after them.", "values": {"sites": {"Sr": {"Vzz_1e21_V_per_m2": -0.39, "asymmetry": 0.41, "isotope": "87Sr", "quadrupole_coupling_size_MHz": 2.9, "highest_NQR_line_MHz": 0.476}, "Rh": {"Vzz_1e21_V_per_m2": null}, "Cu1": {"Vzz_1e21_V_per_m2": 2.63, "asymmetry": 0.0, "Vzz_axis": "along c", "isotope": "63Cu", "quadrupole_coupling_size_MHz": 14.0, "highest_NQR_line_MHz": 6.99}, "Cu2": {"Vzz_1e21_V_per_m2": -1.01, "asymmetry": 0.03, "Vzz_axis": "along c (towards a neighbouring Ga)", "isotope": "63Cu", "quadrupole_coupling_size_MHz": 5.4, "highest_NQR_line_MHz": 2.7}, "Ga1": {"Vzz_1e21_V_per_m2": -4.6, "asymmetry": 0.0, "isotope": "69Ga", "quadrupole_coupling_size_MHz": 19.0, "highest_NQR_line_MHz": 9.51}, "Ga2": {"Vzz_1e21_V_per_m2": -5.05, "asymmetry": 0.0, "isotope": "69Ga", "quadrupole_coupling_size_MHz": 20.9, "highest_NQR_line_MHz": 10.4}, "Ga3": {"Vzz_1e21_V_per_m2": 3.45, "asymmetry": 0.13, "isotope": "69Ga", "quadrupole_coupling_size_MHz": 14.3, "highest_NQR_line_MHz": 7.15}}}, "structure": {"cell": {"a": 4.221, "c": 10.528}, "sites": [["Sr", "2g", 0, 0.5, 0.25], ["Rh", "1a", 0, 0, 0], ["Cu", "1b", 0.5, 0.5, 0], ["Cu", "2g", 0, 0.5, 0.6303], ["Ga", "1c", 0.5, 0.5, 0.5], ["Ga", "1d", 0, 0, 0.5], ["Ga", "2g", 0, 0.5, 0.8773]], "relaxed_in": "r²SCAN", "starting_structure": "a calculated one from the Alexandria database"}, "ground_state": {"method": "r²SCAN", "program": "dft", "energy_above_hull_meV_per_atom": 57, "magnetic_order": "none"}, "notes_on_the_results": {"notes": ["In 10²¹ V/m², Vzz comes out as −0.42 (asymmetry 0.00) at Rh. That isn't given as a value, since it changes much with the k-points.", "At Cu2, a coarser mesh of k-points changes the gradient by 7%.", "By Löwdin's projections, Cu1's d orbitals hold 9.70 electrons, and dxy + dx²−y² − (dxz + dyz)/2 − dz² is −0.01, with z along the axis of Vzz; Cu2's d orbitals hold 9.70 electrons, and dxy + dx²−y² − (dxz + dyz)/2 − dz² is −0.02, with z along the axis of Vzz. These counts move charge from anions to cations, so they compare only between sites with like neighbours, and to about 0.03 electron. A positive imbalance makes Vzz more positive, but uneven p orbitals, which aren't counted, often outweigh it.", "At Sr, Ga1, Ga2 and Ga3, a coarser mesh of k-points may change the gradient by up to a quarter, or by 0.04 × 10²¹ V/m² where it is small."]}, "run_times": {"this_property": ["r²SCAN single point with electric field gradients (10 atoms, 2,250 k-points): 40 s on 16 vCPUs (AMD EPYC).", "r²SCAN single point with electric field gradients (10 atoms, 968 k-points): 70 s on 4 vCPUs (AMD EPYC).", "r²SCAN single point (10 atoms, 486 k-points): 57 s on 4 vCPUs (AMD EPYC).", "Together these used 19 vCPU-minutes."]}}